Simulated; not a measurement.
{"property": "adsorption energy", "adsorbate": "SF6", "adsorbate_name": "sulfur hexafluoride", "adsorbate_formula": "F6S", "surface": "a free monolayer of MoS₂", "series": ["Adsorption of fluorinating gases on a free monolayer of MoS₂, changing the gas", "Adsorption of compounds of S on a free monolayer of MoS₂, changing the ligands", "Adsorption of the compounds MF6 on a free monolayer of MoS₂, changing the central atom M", "Adsorption of SF6 on layered materials, changing the material"], "definition": "The energy of the slab with one adsorbate, less those of the relaxed clean slab and the free adsorbate, so that a negative one means binding. It has no zero-point, thermal or spin–orbit term.", "method": "Plane-wave PAW DFT, with a dipole correction and Gaussian smearing of 0.01 eV, extrapolated to none. r²SCAN+rVV10 relaxed the slabs at a cutoff of 570 eV with a shifted 2×2 mesh. rev-vdW-DF2, RPBE-D3, HSE06-D3 and ωB97M-V are self-consistent single points on those structures, at 510 eV (570 for ωB97M-V). D3 is the dftd3 library's, with zero damping for RPBE and Becke–Johnson damping for HSE06. The free adsorbate is in a box, at Γ. The DFT code's cutoffs are the middle of a smooth edge, and its single points have its search for lower electronic states. The slab's runs have no spin, and that with the adsorbate was tested for a magnetic state.", "slab": "The sheet has the bulk crystal's lattice, and one atom is held so that it can't drift. Its cell has 32 S and 16 Mo, and one adsorbate on one side, which is 0.72 per nm².", "search": "The learned potential PET-MAD with D3 and another learned potential proposed poses from 240 starts and 48 further moves. DFT took a few steps in 10 trials, and went on to relax 4. The search was for the whole molecule, and didn't look for its reactions, whose products may lie much lower. Starts were put in contact, so a barrier may lie between the gas and a structure here.", "known_errors": "Against 9 measured energies of hydrocarbons, N₂ and CO on graphite or graphene, r²SCAN+rVV10 passed our check. It missed them by 0.01 eV on average (3% of their mean), and changes between like cases by 0.02 eV (7%). The other methods' errors in the energies were 6% in rev-vdW-DF2 and 6% in RPBE-D3. None of those adsorbates had F or S, so this case counts as unchecked. In 76 adsorptions of molecules on silicon and, less often, its oxide and nitride, mostly weak ones, the mean differences from our values corrected to CCSD(T) were 8% (0.05 eV) for r²SCAN+rVV10, 10% for rev-vdW-DF2, 12% for ωB97M-V, 15% for RPBE-D3 and 17% for HSE06-D3. In 70 random cases, two searches that were at least as thorough as this one differed by over 0.05 eV in five (by up to 1.2 eV, or about 50%), and in a sixth only one of them found a minimum with the molecule whole. So a lower structure is missed in a few per cent or more. In 25 cases, 1.3 to 2 times the area moved the energy by 0.02 eV on average (1%), and 0.19 at most. In 27 cases on nine crystalline faces, a slab half as thick again moved it by 0.01 eV on average (1%) and 0.08 at most, but on rutile TiO₂(110) the thickness moved it by up to 0.3 eV (12%).", "adsorption_energy_eV": {"r²SCAN+rVV10": -0.22, "rev-vdW-DF2": -0.18, "RPBE-D3": -0.2, "HSE06-D3": -0.26, "ωB97M-V": -0.25}, "agreement": "The 5 functionals agree on the sign. They span 0.08 eV, or 36% of r²SCAN+rVV10's value.", "in_r²SCAN+rVV10": {"geometry": {"about": "A bond here is a distance within 0.4 Å of the sum of two covalent radii, or 0.3 Å with H.", "binding": "No atom of it is within bonding distance of the surface, and it has no ordinary hydrogen bond.", "pair_that_comes_nearest_to_a_bond_ang": {"adsorbate F to surface S": 3.36}, "height_of_its_lowest_F_over_the_outermost_S_ang": 2.95, "its_most_changed_bonds_free_and_adsorbed_ang": {"S–F": [[1.574, 1.573], [1.574, 1.573], [1.574, 1.573], [1.574, 1.575]]}, "largest_move_in_the_slab_but_for_H_ang": {"S": 0.01}, "shortest_distance_to_its_periodic_images_ang": 10.47}, "parts_of_the_energy_eV": {"straining_the_slab": 0.0, "straining_the_adsorbate": 0.0, "joining_the_two_in_those_shapes": -0.22}, "rVV10's_term_within_the_whole_eV": -0.18, "bader_charges_e": {"net_on_the_adsorbate's_atoms": -0.02}, "dipole_of_the_free_adsorbate_debye": 0.0, "shift_of_the_vacuum_level_on_adsorption_eV": -0.03, "structure": {"about": "In Å, from the slab's nearest atom, with z along the outward normal.", "cell_ang": [[12.693, 0.0, 0.0], [-6.346, 10.992, 0.0], [0.0, 0.0, 24.0]], "adsorbate": ["S 0.06 1.78 3.89", "F 1.14 1.13 2.95", "F 0.07 0.49 4.79", "F -1.08 1.15 3.01", "F 1.20 2.41 4.77", "F 0.05 3.07 2.98", "F -1.02 2.43 4.83"], "nearest_atoms_of_the_slab": ["S 0.00 0.00 0.00", "S 1.59 2.75 0.00", "S -1.59 2.75 0.00", "S 3.17 0.00 0.01", "S -3.17 0.00 0.01", "S 0.00 5.50 0.01", "Mo 1.59 0.92 -1.55", "Mo 0.00 3.67 -1.55", "Mo -1.59 0.92 -1.55", "S 1.59 -2.75 0.00"]}}, "orbital_levels_from_the_vacuum_eV": {"about": "A thin slab's edges differ from a thick crystal's, and may be those of either face. An empty level within 1.2 eV of the vacuum is left out.", "r²SCAN+rVV10": {"clean_slab_over_the_whole_zone": {"highest_filled": -6.16, "lowest_empty": -4.4}, "free_adsorbate": {"highest_filled": -10.69, "lowest_empty": -2.46}, "clean_slab_on_the_mesh": {"highest_filled": -6.19, "lowest_empty": -4.34}, "with_the_adsorbate_on_the_mesh": {"highest_filled": -6.15, "lowest_empty": -4.3, "shares_of_those_on_the_adsorbate": [0.0, 0.0]}}, "HSE06": {"clean_slab_over_the_whole_zone": {"highest_filled": -6.38, "lowest_empty": -4.23}, "free_adsorbate": {"highest_filled": -12.01, "lowest_empty": -2.0}, "clean_slab_on_the_mesh": {"highest_filled": -6.44, "lowest_empty": -4.16}, "with_the_adsorbate_on_the_mesh": {"highest_filled": -6.41, "lowest_empty": -4.13, "shares_of_those_on_the_adsorbate": [0.0, 0.0]}}}, "runs_below": "They are those on the slab with its adsorbate, and any that ran out of memory. The references' had like inputs, and are left out with their warnings. The first steps were stopped after six on purpose, which the DFT code can call a failure.", "run_times": ["relaxations with a learned potential, and not DFT (55 atoms): 14 s on one shared H100.", "search for poses with the learned potential PET-MAD-S 1.6.0 and D3 (55 atoms): 426 s on 16 vCPUs (AMD EPYC).", "r²SCAN+rVV10 first steps from several poses in the DFT code, 3 runs (55 atoms): 250 to 477 s each on 8 vCPUs (AMD EPYC).", "r²SCAN+rVV10 relaxation, 4 runs (55 atoms): 43 to 164 s each on 8 vCPUs (AMD EPYC).", "r²SCAN+rVV10 single point, 2 runs (55 atoms): 599 to 613 s each on 8 vCPUs (AMD EPYC).", "rev-vdW-DF2 and RPBE single points (55 atoms): 58 s on 8 vCPUs (AMD EPYC).", "HSE06 single point (55 atoms): 20 s on one H200.", "ωB97M-V single point (55 atoms): 34 s on one H200."]}